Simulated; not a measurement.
{"material": "Sm on GaAs(110)", "family": "semiconductors under one contact", "design": {"semiconductor": "GaAs", "face": "(110)", "contact": "Sm"}, "name": "Sm on GaAs(110)", "semiconductor": "GaAs", "semiconductor_face": "(110)", "contact": "Sm", "contact_structure": "double hcp", "contact_space_group": "P6_3/mmc", "spin": "none, so any magnetic order is left out", "terminating_element": null, "segregated_element": null, "method": "Periodic cells of alternating semiconductor and contact, each with two interfaces and its own orientation of the contact, which takes the strain. The learned potential PET-MAD chose each cell's endings and arrangement. Our DFT code then relaxed all but the semiconductor's middle in r²SCAN (PAW, 480 eV). A barrier joins r²SCAN's Fermi level to the bulk's HSE06 band edges through the electrostatic potential in that middle, with spin–orbit coupling in the valence edge. It and the interface energy are means of the cell's two interfaces. The interface energy is against the bulk semiconductor and the strained contact, whose strain energy is the learned potential's, at the chemical potentials given, which are in the middle of any range that is left free, and against the pure element for any added atoms. That with no reservoir has each cell at the potentials that favour it least, of those that the two crystals allow. A relaxation has settled once its forces are under 0.12 eV/Å and the next step promises under 0.03 eV, or once they are under 0.35 eV/Å and two steps have gained under 0.03 eV.", "check_against_measurements": {"summary": "The calculated electron barriers were compared with 84 published values, for cleanly laid metals and a few silicides on 16 semiconductors, and their difference between two semiconductors under one contact was 0.42 eV off (root mean square), or 0.38 eV without two partly finished cases. Diamond, SiC, GaN and ZnO were then set aside, as their barriers had been 0.6 to 1.2 eV off in separate checks of changing the contact, and on the other eleven it was 0.30 eV off, against 0.58 eV for predicting none, with barriers that were 0.16 eV too low on average, and nearly 0.4 eV on ZnS, ZnTe and CdTe. The difference between two contacts on one III–V crystal was worse than predicting none, and so was that between two nitrides or other such compounds on Si or Ge. On Ge, counting a later comparison, six of the seven contacts that were calculated under 0.35 eV measure 0.49 to 0.60. The ordered alloys, InAs, GaSb, AlSb, AlP, BP, BAs, BeTe, CdSe, the polar faces of CdS, compound contacts on any of these but Si and Ge, hole barriers, interface energies and the effect of changing the face are unchecked.", "properties": {"electron barrier": {"bar": "missed, with an error in a change of 0.42 eV, against a bar of 0.40 and 1.50 for predicting no change, once two partly finished cases are counted", "least_change_taken_as_resolved": "0.45 eV"}}, "failed": {"a barrier's change between two contacts on one III–V crystal": "an error in a change of 0.22 eV, against a bar of 0.40 and 0.17 for predicting no change", "a barrier's change between two nitrides or other such compounds on Si or Ge": "an error in a change of 0.36 eV, against a bar of 0.40 and 0.26 for predicting no change"}}, "known_limit": "Where our DFT code holds a lanthanide's 4f shell in the core, it uses pslibrary's PAW files with an added f projector. That projector was set by agreement with VASP, so a repeat in VASP isn't wholly independent.", "notes": ["arsenic's chemical potential is against its layers as r²SCAN relaxed them, which lie much further apart than in grey arsenic", "the 4f electrons of Sm are held in the core, as for a trivalent atom", "every interface is clean and at 0 K; the search lets the outer 3 to 4 Å of each crystal mix, which for a reactive metal can take up most or all of the contact, as that may be only 11 Å thick", "the search is short and can miss the lowest arrangement, and the barriers have no image lowering or band bending", "the k-mesh is shifted to leave out the zone's centre, so states at a band's very edge aren't sampled; a negative barrier means that the Fermi level lies in the band, and its size is rough", "VASP supplied the band edges' small steps from the k-mesh to the true extrema, and the spin–orbit shift", "the learned potential was given Y in place of Sm"], "caution": "Some of these results are doubtful; see the notes after them.", "electron_barrier_eV": 0.66, "hole_barrier_eV": 0.57, "hse06_band_gap_eV": 1.23, "interface_energy_J_per_m2": -3.02, "interface_energy_with_no_reservoir_J_per_m2": -2.93, "values_are": "means over the cells", "cells_without_a_result": 0, "barrier_standard_error_eV": 0.14, "barrier_standard_error_is": "from the 0.14 eV by which such a contact's cells usually scatter", "chemical_potentials_against_the_elements_eV": {"Ga": -0.45, "As": -0.45, "Sm": 0.0}, "cells": [{"contact_face": "(0001)", "contact_strains_percent": [3.9, -5.3], "area_angstrom2": 113.7, "formula": "As72Ga69Sm71", "electron_barrier_eV": 0.66, "hole_barrier_eV": 0.57, "interface_energy_J_per_m2": -3.02, "depth_of_the_deepest_atom_whose_bonding_differs_from_the_bulks_angstrom": 3.9, "k_mesh": [4, 2, 1], "largest_force_eV_per_angstrom": 0.082, "relaxation_settled": true, "thickest_mixed_layer_angstrom": 8.1, "contact_atoms": 71, "contact_atoms_over_3.6_angstrom_from_the_semiconductors": 25, "structure_from_the_learned_potential": {"lattice_angstrom": [[-8.019, 5.671, 0.0], [-4.01, -11.341, 0.0], [3.703, -0.067, 47.408]], "species": ["As", "As", "Sm", "Sm", "Sm", "Sm", "Sm", "Sm", "Sm", "Sm", "Sm", "As", "As", "As", "Ga", "Ga", "Sm", "Sm", "As", "Sm", "Sm", "Sm", "Sm", "Sm", "Sm", "Ga", "As", "As", "Ga", "As", "As", "Ga", "Ga", "Ga", "Sm", "Sm", "Ga", "Sm", "Ga", "As", "Sm", "Ga", "As", "As", "As", "Ga", "As", "Ga", "As", "Ga", "Ga", "Ga", "Ga", "Ga", "Ga", "Ga", "Ga", "As", "As", "As", "As", "As", "Ga", "As", "Ga", "As", "Ga", "As", "Ga", "As", "Ga", "As", "Ga", "As", "Ga", "As", "Ga", "As", "Ga", "As", "Ga", "As", "Ga", "As", "Ga", "As", "Ga", "As", "Ga", "As", "Ga", "As", "Ga", "As", "Ga", "As", "Ga", "As", "Ga", "As", "Ga", "As", "Ga", "As", "Ga", "As", "Ga", "As", "Ga", "As", "Ga", "As", "Ga", "As", "Ga", "As", "Ga", "As", "Ga", "As", "Ga", "As", "Ga", "As", "Ga", "As", "Ga", "As", "Ga", "As", "Ga", "As", "As", "As", "As", "As", "As", "Ga", "Ga", "Ga", "Ga", "Ga", "Sm", "Sm", "Ga", "Ga", "As", "Sm", "Ga", "As", "Ga", "As", "Ga", "As", "As", "Ga", "Sm", "Ga", "Sm", "Sm", "Sm", "Sm", "Sm", "Sm", "Ga", "As", "As", "As", "Ga", "As", "As", "As", "Sm", "Sm", "Sm", "Sm", "Sm", "Sm", "Sm", "Sm", "Sm", "Sm", "Sm", "Sm", "Sm", "Sm", "Sm", "Sm", "Sm", "Sm", "Sm", "Sm", "Sm", "Sm", "Sm", "Sm", "Sm", "Sm", "Sm", "Sm", "Sm", "Sm", "Sm", "Sm", "Sm", "Sm", "Sm", "Sm", "Sm", "Sm", "Sm", "Sm"], "cartesian_positions_angstrom": [[-4.118, -10.51, -19.751], [-6.142, 2.516, -19.695], [-3.853, -3.735, -19.362], [-8.618, 0.531, -19.293], [-7.452, -2.75, -19.114], [-4.895, -0.263, -19.141], [-3.001, -7.862, -19.069], [-9.633, -6.063, -19.002], [-2.642, 2.157, -19.007], [-1.211, -1.603, -18.852], [-6.106, -5.87, -18.398], [-6.809, -0.605, -17.23], [-3.396, -5.663, -17.185], [-2.804, -0.082, -17.134], [-9.203, -3.87, -17.08], [-1.805, -3.732, -17.024], [-6.868, 2.239, -16.835], [-4.139, -10.244, -16.619], [-6.208, -7.982, -16.454], [-5.475, -2.989, -16.084], [-9.08, -1.059, -15.743], [-8.228, -6.126, -15.393], [-1.486, -1.728, -14.916], [-3.639, 1.433, -14.823], [-4.461, -6.923, -14.503], [-10.281, -3.626, -14.552], [-6.131, 3.201, -14.345], [-4.138, -1.478, -14.16], [-6.495, -0.78, -13.736], [-6.155, -4.789, -13.851], [-2.146, -5.084, -13.686], [-7.937, -3.081, -13.762], [-4.803, -10.296, -13.657], [-7.262, -6.833, -12.558], [-7.792, 1.654, -12.451], [-10.119, -5.88, -12.478], [-3.024, -0.097, -12.321], [-4.051, -3.562, -12.203], [-5.35, -8.367, -11.946], [-0.727, -1.169, -12.06], [-10.016, -1.715, -11.872], [-7.044, -2.13, -11.552], [-1.945, -4.334, -10.195], [-10.041, -4.198, -10.172], [-6.063, 1.501, -10.154], [-7.921, -5.714, -10.222], [-6.036, -4.09, -10.067], [-4.119, -5.932, -10.24], [-2.003, 1.65, -9.944], [-4.042, 0.107, -10.099], [-7.902, -0.222, -9.983], [-0.137, 0.095, -9.887], [-1.999, -2.939, -8.096], [-6.004, 2.817, -8.068], [-10.048, -2.874, -8.026], [-5.96, -2.815, -7.977], [-6.023, -8.401, -7.918], [-3.96, -1.395, -8.1], [-8.032, -7.028, -8.083], [-4.004, -7.047, -8.033], [-8.036, 4.208, -8.017], [-8.019, -1.478, -7.93], [-4.01, 0.0, -6.015], [-6.015, -4.253, -6.015], [-8.019, -5.671, -6.015], [-6.015, 1.418, -6.015], [-4.01, -11.341, -6.015], [-2.005, -4.253, -6.015], [-4.01, -5.671, -6.015], [-2.005, 1.418, -6.015], [-8.019, 0.0, -6.015], [-10.024, -4.253, -6.015], [-6.015, -8.506, -4.01], [-4.01, -1.418, -4.01], [-6.015, -2.835, -4.01], [-8.019, -7.088, -4.01], [-10.024, -2.835, -4.01], [-8.019, 4.253, -4.01], [-2.005, -2.835, -4.01], [-4.01, -7.088, -4.01], [-6.015, 2.835, -4.01], [-8.019, -1.418, -4.01], [-4.01, -5.671, -2.005], [-2.005, 1.418, -2.005], [-4.01, 0.0, -2.005], [-6.015, -4.253, -2.005], [-8.019, 0.0, -2.005], [-10.024, -4.253, -2.005], [0.0, 0.0, -2.005], [-2.005, -4.253, -2.005], [-8.019, -5.671, -2.005], [-6.015, 1.418, -2.005], [-2.005, -2.835, 0.0], [-4.01, -7.088, 0.0], [-6.015, -8.506, 0.0], [-4.01, -1.418, 0.0], [-6.015, 2.835, 0.0], [-8.019, -1.418, 0.0], [-10.024, -2.835, 0.0], [-8.019, 4.253, 0.0], [-6.015, -2.835, 0.0], [-8.019, -7.088, 0.0], [0.0, 0.0, 2.005], [-2.005, -4.253, 2.005], [-4.01, -5.671, 2.005], [-6.015, -9.924, 2.005], [-8.019, -5.671, 2.005], [-6.015, 1.418, 2.005], [-8.019, 0.0, 2.005], [-10.024, -4.253, 2.005], [-4.01, 0.0, 2.005], [-6.015, -4.253, 2.005], [-10.024, -2.835, 4.01], [-8.019, 4.253, 4.01], [-2.005, -2.835, 4.01], [-4.01, -7.088, 4.01], [-6.015, -2.835, 4.01], [-8.019, -7.088, 4.01], [-6.015, 2.835, 4.01], [-8.019, -1.418, 4.01], [-6.015, -8.506, 4.01], [-4.01, -1.418, 4.01], [-8.019, 0.0, 6.015], [-10.024, -4.253, 6.015], [0.0, 0.0, 6.015], [-2.005, -4.253, 6.015], [-4.01, 0.0, 6.015], [-6.015, -4.253, 6.015], [-8.019, -5.671, 6.015], [-6.015, 1.418, 6.015], [-4.01, -5.671, 6.015], [-2.005, 1.418, 6.015], [-4.024, -7.103, 7.946], [-8.015, -6.93, 8.059], [-4.076, -1.401, 8.05], [-8.004, 4.27, 8.025], [-8.123, -1.42, 8.16], [-5.975, 2.905, 8.021], [-6.113, -8.475, 7.934], [-2.011, -2.786, 8.105], [-10.167, -3.035, 8.12], [-6.202, -3.125, 8.169], [-5.956, -5.72, 9.746], [-6.088, -0.701, 10.11], [-3.112, -6.8, 10.245], [-3.129, -0.382, 10.231], [-5.744, -9.564, 10.135], [-8.442, -3.515, 10.497], [-7.734, 4.384, 10.536], [-6.092, 2.073, 10.334], [-11.282, -4.164, 10.444], [-1.94, -2.828, 10.713], [-8.902, -0.583, 11.194], [-8.326, -6.186, 11.37], [-5.736, -3.264, 11.593], [-4.982, -7.592, 11.81], [-3.896, 2.445, 12.137], [-10.302, -2.567, 12.662], [-3.243, -5.149, 12.675], [-7.849, 2.107, 12.611], [-3.585, -1.586, 12.766], [-10.588, -5.65, 13.046], [-6.624, -5.415, 13.468], [-7.317, -1.663, 13.492], [-4.3, -7.646, 14.192], [-5.302, 0.458, 14.084], [-1.275, -0.909, 14.272], [-8.701, -3.932, 14.612], [-5.805, 3.104, 14.581], [-9.132, 0.396, 14.577], [-4.722, -3.473, 14.772], [-7.162, -7.911, 14.822], [-5.063, -9.969, 15.98], [-10.077, -1.993, 16.102], [-3.766, -1.091, 16.219], [-7.123, 0.319, 16.497], [-8.976, -5.931, 16.528], [-7.961, 3.667, 16.534], [-2.735, -4.316, 16.636], [-6.736, -3.281, 16.718], [-5.483, -6.569, 16.76], [-4.322, 2.158, 17.04], [-6.3, -8.651, 19.58], [-10.843, -4.184, 19.181], [-7.218, -5.318, 19.536], [-1.739, -0.644, 19.25], [-6.006, 3.777, 19.587], [-4.422, -3.036, 19.447], [-8.793, 1.626, 19.49], [-5.279, 0.258, 19.573], [-3.506, -6.401, 19.499], [-8.14, -1.825, 19.451], [-4.425, 2.342, 22.37], [-4.81, -10.109, 22.367], [-9.243, -5.57, 22.425], [-3.632, -1.062, 22.326], [-8.093, 3.569, 22.336], [-6.47, -3.262, 22.351], [-2.856, -4.446, 22.439], [-7.376, 0.1, 22.41], [-5.661, -6.693, 22.482], [-10.172, -2.184, 22.394], [-7.697, -6.987, 25.418], [-4.288, -8.037, 25.493], [-8.562, -3.44, 25.218], [-2.83, 0.904, 25.237], [-11.14, -5.802, 25.389], [-5.684, -1.254, 25.263], [-1.996, -2.409, 25.273], [-6.471, 2.147, 25.168], [-4.939, -4.589, 25.326], [-9.408, -0.182, 25.522]]}, "structure_relaxed_in_r2scan": {"lattice_angstrom": [[-8.019, 5.671, 0.0], [-4.01, -11.341, 0.0], [3.579, -0.092, 47.878]], "species": ["As", "As", "Sm", "Sm", "Sm", "Sm", "Sm", "Sm", "Sm", "Sm", "Sm", "As", "As", "As", "Ga", "Ga", "Sm", "Sm", "As", "Sm", "Sm", "Sm", "Sm", "Sm", "Sm", "Ga", "As", "As", "Ga", "As", "As", "Ga", "Ga", "Ga", "Sm", "Sm", "Ga", "Sm", "Ga", "As", "Sm", "Ga", "As", "As", "As", "Ga", "As", "Ga", "As", "Ga", "Ga", "Ga", "Ga", "Ga", "Ga", "Ga", "Ga", "As", "As", "As", "As", "As", "Ga", "As", "Ga", "As", "Ga", "As", "Ga", "As", "Ga", "As", "Ga", "As", "Ga", "As", "Ga", "As", "Ga", "As", "Ga", "As", "Ga", "As", "Ga", "As", "Ga", "As", "Ga", "As", "Ga", "As", "Ga", "As", "Ga", "As", "Ga", "As", "Ga", "As", "Ga", "As", "Ga", "As", "Ga", "As", "Ga", "As", "Ga", "As", "Ga", "As", "Ga", "As", "Ga", "As", "Ga", "As", "Ga", "As", "Ga", "As", "Ga", "As", "Ga", "As", "Ga", "As", "Ga", "As", "Ga", "As", "As", "As", "As", "As", "As", "Ga", "Ga", "Ga", "Ga", "Ga", "Sm", "Sm", "Ga", "Ga", "As", "Sm", "Ga", "As", "Ga", "As", "Ga", "As", "As", "Ga", "Sm", "Ga", "Sm", "Sm", "Sm", "Sm", "Sm", "Sm", "Ga", "As", "As", "As", "Ga", "As", "As", "As", "Sm", "Sm", "Sm", "Sm", "Sm", "Sm", "Sm", "Sm", "Sm", "Sm", "Sm", "Sm", "Sm", "Sm", "Sm", "Sm", "Sm", "Sm", "Sm", "Sm", "Sm", "Sm", "Sm", "Sm", "Sm", "Sm", "Sm", "Sm", "Sm", "Sm", "Sm", "Sm", "Sm", "Sm", "Sm", "Sm", "Sm", "Sm", "Sm", "Sm"], "cartesian_positions_angstrom": [[-4.204, -10.523, -19.997], [-5.988, 2.496, -19.864], [-3.81, -3.924, -19.643], [-8.527, 0.542, -19.503], [-7.49, -2.79, -19.372], [-4.861, -0.366, -19.396], [-3.046, -7.817, -19.352], [-9.65, -5.978, -19.238], [-2.751, 2.124, -19.136], [-1.261, -1.616, -19.01], [-6.14, -5.895, -18.641], [-6.744, -0.751, -17.373], [-3.479, -5.712, -17.253], [-2.836, -0.051, -17.188], [-9.225, -3.825, -17.197], [-1.847, -3.823, -17.162], [-6.801, 2.137, -17.004], [-4.157, -10.192, -16.679], [-6.325, -7.924, -16.543], [-5.277, -3.142, -16.199], [-9.062, -1.023, -15.795], [-8.274, -6.029, -15.444], [-1.456, -1.79, -14.988], [-3.745, 1.535, -14.787], [-4.505, -6.969, -14.511], [-10.233, -3.598, -14.585], [-6.298, 3.276, -14.506], [-4.151, -1.372, -14.248], [-6.477, -0.781, -13.752], [-6.118, -4.75, -13.815], [-2.183, -4.931, -13.787], [-7.9, -3.068, -13.749], [-4.842, -10.206, -13.635], [-7.252, -6.843, -12.604], [-7.779, 1.705, -12.461], [-10.098, -5.898, -12.512], [-3.062, -0.03, -12.343], [-3.998, -3.349, -12.145], [-5.325, -8.271, -11.818], [-0.767, -1.101, -12.075], [-9.975, -1.61, -11.877], [-6.994, -2.112, -11.553], [-1.95, -4.369, -10.174], [-10.037, -4.181, -10.154], [-6.036, 1.505, -10.11], [-7.932, -5.733, -10.231], [-6.061, -4.12, -10.066], [-4.18, -5.936, -10.212], [-2.019, 1.641, -9.915], [-4.049, 0.067, -10.094], [-7.879, -0.192, -9.946], [-0.131, 0.13, -9.88], [-1.995, -2.941, -8.092], [-6.005, 2.825, -8.051], [-10.045, -2.875, -8.029], [-5.949, -2.836, -7.989], [-6.03, -8.393, -7.905], [-3.956, -1.404, -8.077], [-8.041, -7.02, -8.073], [-4.001, -7.054, -8.006], [-8.035, 4.216, -8.022], [-8.008, -1.492, -7.925], [-4.01, 0.0, -6.015], [-6.015, -4.253, -6.015], [-8.019, -5.671, -6.015], [-6.015, 1.418, -6.015], [-4.01, -11.341, -6.015], [-2.005, -4.253, -6.015], [-4.01, -5.671, -6.015], [-2.005, 1.418, -6.015], [-8.019, 0.0, -6.015], [-10.024, -4.253, -6.015], [-6.015, -8.506, -4.01], [-4.01, -1.418, -4.01], [-6.015, -2.835, -4.01], [-8.019, -7.088, -4.01], [-10.024, -2.835, -4.01], [-8.019, 4.253, -4.01], [-2.005, -2.835, -4.01], [-4.01, -7.088, -4.01], [-6.015, 2.835, -4.01], [-8.019, -1.418, -4.01], [-4.01, -5.671, -2.005], [-2.005, 1.418, -2.005], [-4.01, 0.0, -2.005], [-6.015, -4.253, -2.005], [-8.019, 0.0, -2.005], [-10.024, -4.253, -2.005], [0.0, 0.0, -2.005], [-2.005, -4.253, -2.005], [-8.019, -5.671, -2.005], [-6.015, 1.418, -2.005], [-2.005, -2.835, 0.0], [-4.01, -7.088, 0.0], [-6.015, -8.506, 0.0], [-4.01, -1.418, 0.0], [-6.015, 2.835, 0.0], [-8.019, -1.418, 0.0], [-10.024, -2.835, 0.0], [-8.019, 4.253, 0.0], [-6.015, -2.835, 0.0], [-8.019, -7.088, 0.0], [0.0, 0.0, 2.005], [-2.005, -4.253, 2.005], [-4.01, -5.671, 2.005], [-6.015, -9.924, 2.005], [-8.019, -5.671, 2.005], [-6.015, 1.418, 2.005], [-8.019, 0.0, 2.005], [-10.024, -4.253, 2.005], [-4.01, 0.0, 2.005], [-6.015, -4.253, 2.005], [-10.024, -2.835, 4.01], [-8.019, 4.253, 4.01], [-2.005, -2.835, 4.01], [-4.01, -7.088, 4.01], [-6.015, -2.835, 4.01], [-8.019, -7.088, 4.01], [-6.015, 2.835, 4.01], [-8.019, -1.418, 4.01], [-6.015, -8.506, 4.01], [-4.01, -1.418, 4.01], [-8.019, 0.0, 6.015], [-10.024, -4.253, 6.015], [0.0, 0.0, 6.015], [-2.005, -4.253, 6.015], [-4.01, 0.0, 6.015], [-6.015, -4.253, 6.015], [-8.019, -5.671, 6.015], [-6.015, 1.418, 6.015], [-4.01, -5.671, 6.015], [-2.005, 1.418, 6.015], [-4.028, -7.086, 7.938], [-8.034, -6.954, 8.033], [-4.05, -1.424, 8.014], [-8.006, 4.283, 8.034], [-8.133, -1.381, 8.118], [-5.994, 2.904, 7.996], [-6.104, -8.458, 7.915], [-1.988, -2.803, 8.094], [-10.179, -2.998, 8.084], [-6.224, -3.087, 8.132], [-5.986, -5.718, 9.733], [-6.05, -0.697, 10.138], [-3.027, -6.889, 10.274], [-3.079, -0.393, 10.189], [-5.696, -9.6, 10.082], [-8.44, -3.467, 10.481], [-7.662, 4.316, 10.563], [-6.098, 2.082, 10.307], [-11.247, -4.165, 10.346], [-1.94, -2.896, 10.685], [-8.878, -0.456, 11.201], [-8.341, -6.212, 11.431], [-5.708, -3.32, 11.633], [-4.901, -7.668, 11.813], [-3.842, 2.393, 12.147], [-10.315, -2.494, 12.66], [-3.256, -5.094, 12.735], [-7.855, 2.194, 12.714], [-3.562, -1.59, 12.782], [-10.642, -5.538, 13.107], [-6.629, -5.442, 13.558], [-7.373, -1.657, 13.54], [-4.33, -7.665, 14.239], [-5.37, 0.496, 14.033], [-1.238, -0.934, 14.319], [-8.678, -3.916, 14.809], [-5.734, 3.024, 14.723], [-9.174, 0.467, 14.719], [-4.795, -3.401, 14.872], [-7.192, -7.941, 14.98], [-5.023, -10.016, 16.146], [-10.14, -1.96, 16.265], [-3.783, -0.984, 16.271], [-7.09, 0.408, 16.591], [-8.989, -5.971, 16.664], [-7.981, 3.612, 16.661], [-2.833, -4.239, 16.813], [-6.726, -3.222, 16.954], [-5.466, -6.583, 16.902], [-4.327, 2.204, 17.353], [-6.193, -8.681, 19.744], [-10.79, -4.224, 19.414], [-7.23, -5.375, 19.718], [-1.746, -0.67, 19.521], [-6.08, 3.821, 19.848], [-4.366, -3.042, 19.691], [-8.73, 1.605, 19.663], [-5.291, 0.185, 19.734], [-3.507, -6.426, 19.674], [-8.175, -1.79, 19.732], [-4.359, 2.266, 22.483], [-4.788, -10.117, 22.569], [-9.19, -5.688, 22.672], [-3.677, -1.124, 22.58], [-8.108, 3.581, 22.588], [-6.47, -3.301, 22.506], [-2.797, -4.493, 22.601], [-7.32, 0.101, 22.643], [-5.629, -6.698, 22.692], [-10.18, -2.271, 22.59], [-7.725, -7.086, 25.609], [-4.299, -8.056, 25.728], [-8.527, -3.499, 25.369], [-2.755, 0.795, 25.406], [-11.11, -5.801, 25.638], [-5.681, -1.252, 25.513], [-1.99, -2.5, 25.454], [-6.514, 2.141, 25.375], [-4.943, -4.616, 25.478], [-9.371, -0.25, 25.665]]}}], "notes_on_the_results": {"notes": ["in its cell the two crystals have mixed, so the interface isn't abrupt: the barrier there is that of the mixed layer found, and not of the contact's own crystal and face, and the interface energy includes the heat of that reaction, as far as this thin cell and short search let it go", "the search could add or remove atoms at the chemical potentials given, as if from a reservoir, and the interface energy includes what that gained; had the two crystals been their only source, with pure elements left over, the same cells would give −2.93 J/m², or less if those elements reacted in turn", "the calculated gap is 0.2 to 0.4 eV narrower than the measured one"]}, "run_times": ["structure search with the learned potential PET-MAD, 3 runs (171 to 212 atoms): 800 to 1,209 s each on 16 vCPUs (AMD EPYC).", "r²SCAN relaxation in our DFT code (212 atoms): 409 s on 60 vCPUs (AMD EPYC).", "r²SCAN single point in our DFT code (212 atoms): 1,584 s on 60 vCPUs (AMD EPYC)."]}